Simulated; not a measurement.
{"formula": "PbCrO4", "space_group": "P2_1/c", "property": "the gap in a hybrid made for molecules, with unscreened exchange at long range", "method": {"name": "a long-range corrected hybrid, starting from the crystal as relaxed in r²SCAN", "program": "dft", "settings": {"hybrid": "LC-wPBE"}, "run_in": "LC-ωPBE", "as_run": ["The DFT code calculated the crystal as relaxed in r²SCAN, with no atom moved, in LC-ωPBE, which has no exact exchange at short range and 100% at long range, on PBE."], "in_general": "CAM-B3LYP (Yanai et al., 2004) and LC-ωPBE (Vydrov and Scuseria, 2006) lack a crystal's screening. Spin–orbit coupling and zero-point motion are left out. Allowing for those, in our tests CAM-B3LYP's gaps were 1 to 3 eV too wide in semiconductors and main-group oxides, and LC-ωPBE's 4 to 5, reaching 5 and 7 with partly filled d shells. CAM-B3LYP was within about 1 eV in alkali halides and alkaline-earth fluorides. The DFT code gives the levels and the moments. Our own scripts find the band edges, taking levels between the k-mesh's points from a like hybrid of shorter range.", "caveats": ["Spin–orbit coupling, which is left out, may narrow this gap. In our tests on 186 insulators with lead, pooled over methods from PBE and r²SCAN to hybrids and G₀W₀, it took 0.3 eV off the gap in the median, and up to 1.4."]}, "notes": ["The DFT code calculated the crystal as relaxed in r²SCAN, with no atom moved, in LC-ωPBE, which has no exact exchange at short range and 100% at long range, on PBE."], "structure": {"cell": {"a": 6.805, "b": 7.437, "c": 8.741, "beta": 127.18}, "sites": [["Pb", "4e", 0.1803, 0.1406, 0.2825], ["Cr", "4e", 0.3206, 0.6649, 0.2013], ["O", "4e", 0.1437, 0.6556, 0.6267], ["O", "4e", 0.1936, 0.509, 0.2486], ["O", "4e", 0.3472, 0.5995, 0.0333], ["O", "4e", 0.3983, 0.2113, 0.1125]], "relaxed_in": "r²SCAN", "starting_structure": "a measured one from the Crystallography Open Database"}, "values": {"band_gap_by_LC-ωPBE_in_eV": 7.68}, "notes_on_the_results": {"notes": ["Band gap (LC-ωPBE): 7.68 eV, indirect, from a point near k = (0.45, 0, −0.29) to the zone-boundary point k = (0.5, 0, 0). At their nearest, the two edges' k-points lie 0.30 Å⁻¹ apart. The least direct gap is 7.79 eV, at the zone-boundary point k = (0.5, 0, 0). Spin–orbit coupling, which is left out, may narrow this gap. In our tests on 186 insulators with lead, pooled over methods from PBE and r²SCAN to hybrids and G₀W₀, it took 0.3 eV off the gap in the median, and up to 1.4. r²SCAN's own gap is 2.06 eV, and its least direct gap is 2.14 eV. Here k is in the reciprocal axes of the conventional cell."]}, "run_times": {"this_calculation": ["LC-ωPBE single point (24 atoms, 36 k-points): 5.7 min on 16 vCPUs (Intel Xeon).", "The DFT code, double-range-separated hybrid single point with band energies (24 atoms, 36 k-points, bands at 6 k-points): 6.7 min on 16 vCPUs (Intel Xeon).", "Together these used 3.3 vCPU-hours."]}}